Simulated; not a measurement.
{"fragment": "RuO4", "formula": "RuO4", "covered_by": "Cl*, 6 in the cell, or 6.2 a nm²", "face": "CsCl-type RuSi(110)", "about": "Part of a network of reactions for the thermal atomic layer deposition of RuSi on itself. The slab was cut from the crystal at rev-vdW-DF2's lattice (a = 2.931 Å), and is 6.3 Å thick, with its lowest 50% of atoms held and Ru and Si outermost. In rev-vdW-DF2 it had the lowest surface energy of 8 endings of 5 low-index faces that aren't polar, each in its smallest cell, at chemical potentials midway between those of the film's equilibria with its two neighbouring solids. In rev-vdW-DF2's tests of this slab with Cl, CO and an adatom, a finer k-mesh than the energies' moved an energy of adsorption by up to 0.03 eV (1.5%), a wider cell (where the site was the same) by 0.02 eV (1.1%), and more held layers by 0.04 eV (2.2%), where the percentages are of those energies' mean size. The film is taken to be this form of the crystal, though it may grow in another, or be amorphous.", "method": "Plane-wave PAW DFT in our DFT code. rev-vdW-DF2 made the structures and vibrations, from starts that learned potentials proposed, and r²SCAN+rVV10, optB88-vdW and RPBE are single points on those structures. optB88-vdW is close kin to rev-vdW-DF2, so their agreement shows little. RPBE has no dispersion, so it binds large fragments too weakly, to the slab and to each other. A star marks what is adsorbed. Energies are electronic, with no zero-point energy unless they say so. PET-MAD ran with D3 dispersion. The slab is Ru32Si32, with its lowest 32 atoms held, in a cell of 0.97 nm² by 22.5 Å, with a dipole correction. Its k-mesh is 2×2 shifted for structures and 3×3 for energies, which are extrapolated from a Gaussian smearing of 0.2 eV. Each energy had a search for lower electronic states. rev-vdW-DF2's also tested for a magnet, and the other methods have spin only where it found one. In a bond or a structure the slab's atoms are marked (s) and the layer's (l), and z is from the slab's highest atom under the layer alone. Atoms count as bonded within 1.22 times the sum of their covalent radii plus 0.1 Å, and hollows of different stacking aren't told apart. Wavenumbers are with the slab held still, so by the reduced mass the stretch of a bond to one of its atoms is too low, by up to about half where that atom is much the lighter. The layer is held still too, so the stretch of a heavy atom's bond to one of its light atoms can be several times too low. The layer's copies are spectators, and whatever the equation names is added to them. Every structure has that same count, which stay whole on the slab but are arranged anew, and its energy is taken against the layer alone, as its own search arranged it, which needn't be the lowest way. What is added can squeeze the spectators into the rest of a small cell, which can cost more than on a wide face at this coverage. Only a metal atom that is added, bare or in a complex, may bond to spectators, and not if one of its ligands is their like. Any other bond to one counts as another species, and so as another step. Whether such a layer would form, or last at a process's temperature, isn't tested here.", "the_layer_alone_in_rev-vdW-DF2": {"copies_by_their_bonds": {"Cl to 1 Ru and 1 Si": 4, "Cl to 2 Ru and 1 Si": 2}}, "known_errors": ["Against 9 binding energies of H, O and small molecules on Ru, Rh and Ir, derived from measurements, the mean absolute error was 0.33 eV (29% of the mean size) in rev-vdW-DF2, 0.49 (43%) in r²SCAN+rVV10, 0.33 (29%) in optB88-vdW and 0.29 (25%) in RPBE. In rev-vdW-DF2, all of them were too strong. RPBE's error is mostly that of NH₃ and two alkanes, which it binds too weakly or not at all. In rev-vdW-DF2, 7 differences between them of over 0.2 eV (0.61 on average) were 25% off, and 100% had the right sign. So rev-vdW-DF2 missed our pass mark (0.2 eV and 25%, with differences under 50% off and 85% right in sign). Trends between faces are barely tested. No measured case had a halogen, a precursor or a large ligand, or was on Mo or a compound.", "In all 26 whole reactions that were checked against tabulated enthalpies (of metal halides, carbonyls and RuO₄), all four methods put the way from the gaseous precursor to the film too far uphill, by a mean 1.6 to 1.9 eV a molecule (47% to 57% of the mean size). Their spread doesn't show this error, and how it's shared among the steps is unknown.", "That check is of clean faces. Among spectators only two values were checked, water's binding among O on Ru and CO's barrier to burning among O on Rh (with 0.44 of a layer, against the measured 0.5), and the mean absolute error was 0.18 eV (20% of the mean size) in rev-vdW-DF2, 0.33 (37%) in r²SCAN+rVV10, 0.18 (21%) in optB88-vdW and 0.27 (30%) in RPBE. These are too few for a pass.", "A lower arrangement may exist. A fragment that is no step's reactant has seldom had such a start.", "Of 161 random states and tops on covered faces, a search twice as long from another seed found one lower by over 0.1 eV for 29 (18%), by 1.12 eV at most, and only a higher one for 25. It found one for 1 of the 2 that had none.", "In 14 random cases with no spin in the narrower cells, VASP's r²SCAN+rVV10 gave the saddles' heights over their two ends within 0.008 eV of this program's on average (1.0% of their mean size), and 0.04 eV at worst."], "search": "The learned potential PET-MAD relaxed 56 starts, and then 32 changes to the lowest. The starts brought the free molecule down onto the layer or into a hole in it, or took its poses from the clean face, so a lower form may lie behind a barrier. Some were set aside, as it broke up (3 starts); one of the slab's atoms left its site (1 start). Another learned potential relaxed the lowest again. DFT relaxed 5 of the proposed structures.", "reaction": "RuO4(g) → RuO4*", "its_energy_eV": {"covered": {"rev-vdW-DF2": -3.91, "r²SCAN+rVV10": -4.75, "optB88-vdW": -4.42, "RPBE": -1.4, "range": "3.35 eV, 93% of their mean size (0.84 eV without RPBE)", "signs": "agree"}, "clean": {"rev-vdW-DF2": -4.74, "r²SCAN+rVV10": -5.44, "optB88-vdW": -5.25, "RPBE": -3.15}}, "rise_from_the_clean_face_eV": {"rev-vdW-DF2": 0.83, "r²SCAN+rVV10": 0.69, "optB88-vdW": 0.84, "RPBE": 1.75, "range": "1.06 eV, 103% of their mean size (0.15 eV without RPBE)", "signs": "agree"}, "entrance": "PET-MAD pressed the molecule through the layer onto the slab and lifted it off in several ways, and DFT relaxed only the highest point of the lowest one or two, with the height of its centre held and springs that keep its bonds from stretching far, which can raise it. A point whose layer then moved by over 0.8 Å is passed over, so the easiest way in may be lower. It lay 3.6 Å from the slab, and at 0.02 eV against the free molecule in rev-vdW-DF2. So no clear barrier over the gas was seen, but the potential may hide one further in. The layer moved by up to 0.6 Å in that relaxation, so a point further in may lie higher.", "in_rev-vdW-DF2": {"bonded": "Ru to 2 Ru and 2 Si; O to 1 Ru and 1 Si (×4)", "bonded_on_the_clean_face": "Ru to 1 Ru and 3 Si; O to 1 Si (×4)", "bonds_to_the_slab_Å": {"Ru1–Si(s)": [2.26, 2.86], "Ru1–Ru(s)": [2.61, 2.65], "O2–Si(s)": [1.73], "O2–Ru(s)": [2.15], "O3–Si(s)": [1.74], "O3–Ru(s)": [2.21], "O4–Si(s)": [1.68], "O4–Ru(s)": [2.26], "O5–Si(s)": [1.75], "O5–Ru(s)": [2.13]}, "own_bonds_Å": {"Ru1–O2": 2.16, "Ru1–O3": 2.13, "Ru1–O4": 2.16, "Ru1–O5": 1.96}, "bader_charge_e": -4.34, "bader_charges_e": {"Ru1": 0.57, "O2": -1.23, "O3": -1.25, "O4": -1.28, "O5": -1.15}, "work_function_eV": {"the_layer_alone": 5.64, "with_it": 5.59}, "wavenumbers_cm-1": "172 190 235 275 323 342 370 379 397 457 510 530 584 608 632", "to_the_nearest_spectators_Å": ["O5–Cl(l) 2.76", "O3–Cl(l) 2.76", "O4–Cl(l) 2.94"], "structure_Å": "Ru1 0.00 0.00 1.52; O2 -2.13 0.31 1.63; O3 2.08 0.44 1.31; O4 0.18 -2.15 1.40; O5 0.22 1.91 1.88; Si(s) 1.86 2.17 1.29; Si(s) 0.91 -0.54 -0.47; Ru(s) -0.33 1.99 -0.18; Ru(s) -1.78 -0.54 -0.32; Si(s) -2.64 1.70 0.75; Ru(s) 3.38 -0.51 -0.20; Si(s) -1.07 -2.91 0.58; Ru(s) 1.64 -2.87 -0.16; Cl(l) 1.72 4.19 2.32; Cl(l) 4.07 2.24 1.95; Cl(l) 2.85 -3.27 1.91"}, "notes_on_the_results": {"doubts": ["RuO4*, with the layer, moves an atom of the slab by about 1.67 Å, so it doesn't simply lie on the face as that was cut."]}, "run_times": ["a search for a fragment's layers with the learned potential PET-MAD (80 atoms): 1,948 s on 16 vCPUs (AMD EPYC).", "anneals by molecular dynamics, and relaxations with a learned potential, and not DFT (70 atoms): 118 s on one shared H100.", "relaxations with a learned potential, and not DFT, 2 runs (70 to 75 atoms): 1 to 3 s each on one shared H100.", "rev-vdW-DF2 relaxation of a slab in our DFT code, 10 runs (70 to 75 atoms): 57 to 445 s each on 16 vCPUs (AMD EPYC, Intel Xeon).", "rev-vdW-DF2 single point on a slab in our DFT code, with a search for lower electronic states, 6 runs (70 to 75 atoms): 21 to 510 s each on 16 vCPUs (AMD EPYC, Intel Xeon).", "a search for a fragment's poses with the learned potential PET-MAD (69 atoms): 802 s on 16 vCPUs (AMD EPYC).", "a search for a fragment's poses among spectators with the learned potential PET-MAD (75 atoms): 500 s on 16 vCPUs (AMD EPYC).", "r²SCAN+rVV10 single point on a slab in our DFT code, with a search for lower electronic states, 4 runs (70 to 75 atoms): 102 to 250 s each on 16 vCPUs (AMD EPYC, Intel Xeon).", "optB88-vdW single point on a slab in our DFT code, with a search for lower electronic states, 4 runs (70 to 75 atoms): 43 to 90 s each on 16 vCPUs (AMD EPYC, Intel Xeon).", "RPBE single point on a slab in our DFT code, with a search for lower electronic states, 4 runs (70 to 75 atoms): 29 to 52 s each on 16 vCPUs (AMD EPYC, Intel Xeon).", "rev-vdW-DF2 force constants of an adsorbate by finite differences in our DFT code (75 atoms): 262 s on 16 vCPUs (AMD EPYC).", "rev-vdW-DF2 relaxation with a molecule's height held in our DFT code, with the learned potential PET-MAD choosing the steps, 2 runs (75 atoms): 78 to 175 s each on 16 vCPUs (AMD EPYC, Intel Xeon)."]}